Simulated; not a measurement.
{"formula": "CaMgNi4", "space_group": "F-43m", "property": "magnetic ground state among collinear orders", "method": {"name": "r²SCAN", "program": "dft", "known_error": "On metals of V to Ni other than oxides and halides in our tests, it told rightly whether a magnet has a net moment or is an antiferromagnet in 82 of 96, made strong magnets' net moments 14% too large on average, and gave moments to 13 of 22 that have no magnetic order."}, "notes": ["The moments are spins alone, and a site's is that within a sphere whose radius is about 0.4 of its atom's shortest bond.", "Moments that are too large can reverse the polarisation's sign, as they do in iron.", "In our tests r²SCAN made most magnetic metals' net moments too large, a few by over half. A weak moment can be several times too large, and even a large one may not be real."], "caution": "Some of these results are doubtful; see the notes after them.", "values": {"magnetic_order": "ferromagnetic", "kind_of_order_is_decided_in_this_method": true, "net_moment_μB_per_formula_unit": 1.38, "magnetisation_T": 0.19, "site_moments_μB": {"Ni": 0.39}, "spin_polarisation_at_fermi_level_percent": -46, "list_of_orders": [{"order": "parallel spins", "energy_meV_per_magnetic_atom": 0}, {"order": "no moments", "energy_meV_per_magnetic_atom": 7.9}]}, "structure": {"cell": {"a": 6.946}, "sites": [["Ca", "4a", 0, 0, 0], ["Mg", "4c", 0.25, 0.25, 0.25], ["Ni", "16e", 0.6242, 0.6242, 0.6242]], "relaxed_in": "r²SCAN", "starting_structure": "a calculated one from the Materials Project"}, "ground_state": {"method": "r²SCAN", "program": "dft", "energy_above_hull_meV_per_atom": 7}, "notes_on_the_results": {"notes": ["By their coarse meshes of k-points, the list's energies can be several meV off.", "The polarisation is averaged over about 0.1 eV, and is negative since it favours the minority spin.", "DFT often gives a metal weak moments that the real one lacks, so this one's may not be real.", "This is the lowest state found from seven collinear starts. The list's distances and energies, per Ni, are from rougher runs with fewer k-points, on the structure relaxed from parallel spins. With the full k-points, and relaxed only where that promised a gain, the best other state lies 9.5 meV per Ni higher."]}}